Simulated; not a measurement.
{"formula": "TlAgSe2", "space_group": "P6_3/mcm", "property": "the band gap in LAK, TASK, mTASK or HLE17, semilocal stand-ins for a hybrid", "method": {"name": "a meta-GGA made for gaps, starting from the crystal as relaxed in r²SCAN+rVV10", "program": "VASP 6.6.1", "settings": {"functional": "TASK"}, "run_in": "TASK", "in_general": "Each meta-GGA is self-consistent on the ground state's structure and magnetic order, without spin–orbit coupling. Against measured gaps, our mean signed errors for s–p semiconductors and for insulators over 4.5 eV were: TASK +0.1 and −0.5 eV, mTASK +0.4 and +0.5, LAK −0.2 and −2.4, HLE17 −0.3 and −1.7, and r²SCAN −0.6 and −2.5. All were low for oxides with empty d shells, and TASK averaged −0.7 in oxides and fluorides. VASP gives the levels, and our own scripts find the band edges. Any check in GPAW calls Libxc through a wrapper of our own for LAK and HLE17, and makes some of its PAW files afresh."}, "caution": "Some of these results are doubtful; see the notes after them.", "values": {"band_gap_in_TASK_in_eV": 0, "excess_of_the_least_direct_gap_over_the_band_gap_in_TASK_in_eV": null}, "structure": {"cell": {"a": 10.158, "c": 7.409}, "sites": [["Tl", "2a", 0, 0, 0.25], ["Tl", "4c", "1/3", "2/3", 0.25], ["Ag", "6g", 0.2939, 0, 0.25], ["Se", "12i", 0.2034, 0.4068, 0]], "relaxed_in": "r²SCAN+rVV10", "starting_structure": "a measured one from the Crystallography Open Database"}, "notes_on_the_results": {"notes": ["Band gap in TASK, by VASP, on the structure that r²SCAN+rVV10 gave: none, as the valence and conduction bands overlap, by at least 0.09 eV. It was run without spin, as the ground state has no moments, so a gap that needs moments, as a Mott insulator's does, would be missed.", "Band gap in r²SCAN+rVV10 itself, by our DFT code in the ground state: none, as the valence and conduction bands overlap, by at least 0.09 eV."], "on_the_method": {"caveats": ["This structure dates from 1965 and is probably wrong: it has flat rings of six Se, and most of its Tl has no bond to Se."]}}, "run_times": {"this_calculation": ["VASP, TASK ground state and band-edge search (24 atoms, 45 k-points): 22 min on 16 vCPUs (AMD EPYC)."]}}